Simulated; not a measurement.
{"formula": "Li2EuGeO4", "space_group": "I-42m", "property": "magnetocrystalline anisotropy and orbital moments", "method": {"name": "r²SCAN with spin–orbit coupling, by second variation with a local stand-in for r²SCAN's exchange–correlation kernel in the spins' response", "program": "dft", "known_error": "On insulators of Gd and Eu in our tests, the results that passed our checks missed the measured anisotropy by up to 0.4 meV for each such atom."}, "notes": ["The finest k-mesh has 1,728 points, with 63 empty bands and a smearing of 0.05 eV.", "The remaining notes are on the crystal's structure and ground state.", "r²SCAN can make the volume of a compound of divalent Eu 5% too small.", "r²SCAN puts europium's filled 4f states too high, so the real gap may be much wider than r²SCAN's.", "r²SCAN can choose the wrong magnetic order, or give one to a crystal that really has none."], "caution": "Some of these results are doubtful; see the notes after them.", "values": {"anisotropy_constant_MJ_per_m3": null}, "structure": {"cell": {"a": 5.243, "c": 6.777}, "sites": [["Li", "4d", 0, 0.5, 0.25], ["Eu", "2a", 0, 0, 0], ["Ge", "2b", 0, 0, 0.5], ["O", "8i", 0.1939, 0.1939, 0.3485]], "relaxed_in": "r²SCAN", "starting_structure": "a calculated one, made by putting other elements into a structure from the Materials Project or the Crystallography Open Database and relaxing it with the learned potential PET-OMat"}, "ground_state": {"method": "r²SCAN", "program": "dft", "energy_above_hull_meV_per_atom": 27, "magnetic_order": "ferromagnetic"}, "notes_on_the_results": {"notes": ["None of the figures below is given as a value, since it is an oxide, a chalcogenide or a halide of Eu with under 0.5 eV of gap in r²SCAN, which is often false, as semilocal functionals put Eu's filled f levels too high, and then spoils the anisotropy.", "Spin–orbit coupling is added to the collinear state by second variation. In r²SCAN the spin moments within atomic spheres are Eu 6.74 μB. The net spin moment gives μ₀M = 0.88 T. Without spin–orbit coupling, and on a rough k-mesh, the gap is about 0.2 eV.", "The spins come out lying in the plane at right angles to c. Along c they cost 0.139 meV per magnetic atom more, so K = −0.239 MJ/m³, to within about 0.047 from the k-points and their smearing. Within the plane, [110] is easier than a by 0.126 meV per magnetic atom.", "Orbital moments within atomic spheres, in second variation, with the spins along c and then along [110], and positive where parallel to the atom's spin: Eu −0.038 and −0.047 μB.", "Nor is the anisotropy settled, since in the self-consistent runs with spin–orbit coupling it has next to no gap.", "The remaining notes are on the crystal's structure and ground state.", "Going by its formulas, the lowest mixture of competing phases holds more trivalent Eu than the crystal does. r²SCAN binds that ion too weakly, and so puts the crystal too low against that mixture."]}, "run_times": {"this_property": ["r²SCAN single point with force-theorem magnetic anisotropy (8 atoms, 6×6×6 k-mesh, spin-polarised): 62 s on 4 vCPUs (Intel Xeon).", "r²SCAN single point with force-theorem magnetic anisotropy (8 atoms, 6×6×6 k-mesh, 12×12×12 k-mesh for the non-self-consistent bands, spin-polarised): 40 s on 16 vCPUs (Intel Xeon).", "pymatgen, Ewald sums of magnetic dipoles: 1 s on 4 vCPUs (AMD EPYC).", "r²SCAN+SOC single point (8 atoms, 12×12×12 k-mesh): 3.0 min on 16 vCPUs (Intel Xeon).", "Together these used 63 vCPU-minutes."]}}